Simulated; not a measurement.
{"material": "amorphous SiO₂/largely crystalline HfO₂ with an oxide layer of Ac", "family": "dipole layers between amorphous silica and largely crystalline hafnia", "design": {"dopant": "Ac", "codopant": null, "share": 50}, "added_cations_1e14_per_cm2": {"Ac": 7.26}, "method": "Learned potentials made this structure. NEP89 quenched the two films, and PET-MAD relaxed them, and then, with every mass set to 25 u, melted the middle of the stack at 5000 K, held it at 3200 K for 4.5 ps, cooled it to 1400 K in 9 ps and then to 100 K, and relaxed it. r²SCAN at 500 eV (PAW, Γ point, dipole correction) then relaxed it for up to 12 steps, towards 0.12 eV/Å. Atoms tagged 0 stayed where the potentials put them, and those tagged 2 moved as one body. The undoped stacks' and crystalline oxides' values were calculated beforehand in the DFT code, with the same PAW files. A threshold shift is the vacuum step of a blank, which is the same stack with a layer of HfO₂, less this stack's.", "check_against_measurements": "This method missed its check: for six elements, differences between mean shifts were 0.32 V off, where 0.25 was allowed and predicting no change gives 0.44. That supports a large change's direction, and not its size. The other quantities are unchecked. No measured shift was compared for Ac.", "limits": "There is no silicon channel, gate metal or fixed charge, and the layer was put at the interface by hand. The potentials have no explicit long-range electrostatics. PET-MAD's energies favour large dipoles more than r²SCAN's do, so it probably exaggerates differences between layers. The slab's free faces can set its gap. The melt's height is fixed by an assumed volume for each oxide, which the added thickness mostly repeats.", "note": "This is one small glass. Its step scatters from glass to glass by 0.6 to 1.2 V, depending on the layer, so only the mean of many is a prediction. A state's shares are as the DFT code divides it among the atoms, and another division would give other shares.", "zero_of_the_shifts": "The blank only adds HfO₂ to HfO₂, which should shift nothing, yet its vacuum step lies 0.26 ± 0.05 V from that of the stack with no layer, for an unknown cause. So the zero of these shifts is unsure by about that much, and those from the blank were mostly more negative than the measured ones.", "threshold_shift_of_all_cells_V": {"mean": -0.705, "standard_error": 0.076, "cells": 128, "mean_from_the_stack_with_no_layer": -0.44}, "r2SCAN": {"vacuum_step_hafnia_less_silica_eV": -0.07, "slab_gap_eV": 3.8, "highest_filled_state_shares": {"Si": 0.0, "O": 0.94, "Hf": 0.02, "Ac": 0.03}, "lowest_empty_state_shares": {"Si": 0.19, "O": 0.71, "Hf": 0.01, "Ac": 0.09}, "threshold_shift_V": -1.348, "largest_force_left_eV_per_angstrom": 0.23, "dopants": {"Ac": {"effective_coordination_number": 5.16, "oxygen_bond_angstrom": 2.503, "share_of_its_oxygens_on_Si": 0.48, "share_of_its_oxygens_on_Hf": 0.45}}, "Si_O_Si_bridges": 42, "oxygens_on_one_Si": 12, "O_O_bonds": 0}, "structure_from_the_learned_potentials": {"cell_angstrom": [10.5, 10.5, 30.0], "elements": "Si O O Si Si Si Si O O Si Si O Si O O O O O O Si O O Si O O O O Si O Si O Si O O O O O O Si O O O Si O Si O Si Si O Si O Si Si O O Si O O O O O O O Si O Si O O O O O O O O O Hf Hf Hf O O O Hf O Hf O Hf O Hf Hf Hf O O O Hf O O Hf Hf O O Hf Hf O O O Hf O O Hf O O Hf O O O O O Hf Hf O O Hf O O Hf O O Hf Hf O O O O O O O O O O O Hf O O O O O O Ac Ac O O O Ac O Ac O O O O Ac Ac Ac O Ac", "tags": "00011000001101010111011001100101111101110100111110001101111001001010101012121222221222212211211211212121112211121121212211221222211121121121112211111111111111111111", "positions_angstrom": [[0.76, 0.581, 6.084], [4.452, 4.374, 8.25], [8.65, 3.185, 6.973], [5.067, 4.382, 11.954], [10.017, 4.968, 10.661], [4.683, 7.5, 6.784], [5.706, 1.906, 6.177], [0.191, 9.733, 6.791], [2.17, 0.05, 5.432], [8.631, 1.666, 6.384], [6.018, 7.022, 10.71], [4.443, 7.242, 10.472], [9.533, 9.768, 7.933], [0.608, 4.316, 16.943], [4.379, 6.017, 6.171], [10.319, 6.571, 10.548], [1.183, 1.844, 7.009], [5.396, 3.415, 15.614], [1.491, 6.06, 15.108], [8.547, 4.7, 13.268], [5.341, 3.475, 5.912], [5.766, 10.194, 9.532], [4.458, 4.56, 15.011], [3.704, 10.429, 7.687], [3.813, 7.754, 8.139], [2.85, 1.844, 12.361], [8.619, 4.839, 11.567], [9.352, 4.511, 7.577], [2.787, 3.875, 6.273], [0.323, 6.609, 14.156], [4.206, 8.718, 5.793], [1.867, 4.995, 16.254], [10.135, 10.082, 9.378], [8.621, 3.055, 13.382], [7.482, 5.544, 14.064], [6.873, 0.43, 11.909], [7.197, 1.58, 5.634], [6.359, 8.414, 11.515], [3.239, 4.343, 9.357], [10.074, 1.21, 11.536], [8.646, 0.603, 7.627], [3.883, 4.189, 10.825], [1.56, 3.396, 7.221], [2.054, 3.38, 8.766], [3.17, 7.227, 9.517], [6.021, 3.105, 11.995], [0.757, 7.644, 11.313], [3.217, 0.987, 11.092], [2.027, 8.021, 10.356], [7.62, 7.162, 7.932], [9.89, 1.242, 5.391], [4.726, 0.668, 8.717], [5.87, 9.943, 11.17], [4.286, 10.26, 11.591], [8.622, 8.436, 7.929], [0.275, 10.473, 10.802], [7.03, 6.881, 9.439], [3.965, 1.592, 9.797], [4.357, 4.677, 13.39], [9.582, 4.357, 9.173], [0.354, 4.46, 6.942], [0.11, 9.093, 11.664], [4.675, 0.869, 5.457], [4.265, 4.461, 6.626], [2.67, 5.732, 17.427], [3.661, 10.243, 6.062], [2.503, 5.788, 9.294], [8.454, 5.859, 7.348], [1.147, 7.116, 12.799], [5.608, 1.663, 7.794], [3.192, 8.156, 15.05], [6.298, 7.531, 7.045], [2.896, 3.95, 15.45], [6.61, 1.397, 24.607], [7.297, 7.061, 17.624], [5.172, 1.396, 23.081], [6.351, 1.321, 18.942], [10.427, 4.891, 23.077], [6.284, 10.145, 22.794], [9.055, 4.89, 24.545], [3.758, 6.651, 22.602], [10.422, 1.395, 23.078], [10.0, 3.12, 18.984], [5.169, 8.397, 23.087], [3.756, 10.149, 22.599], [7.757, 10.144, 24.179], [9.016, 3.136, 22.594], [3.709, 6.788, 20.504], [7.76, 6.644, 24.179], [7.76, 3.141, 24.177], [10.375, 10.038, 18.972], [4.527, 4.884, 20.761], [3.798, 8.401, 24.559], [0.676, 4.871, 18.965], [4.677, 2.786, 18.712], [9.01, 6.646, 22.594], [3.85, 10.135, 20.545], [8.828, 10.099, 20.398], [1.358, 8.396, 24.606], [10.132, 4.877, 20.879], [2.507, 6.646, 24.183], [8.604, 3.205, 20.415], [6.293, 3.144, 22.786], [10.185, 1.313, 20.93], [7.576, 10.14, 18.672], [0.83, 1.572, 19.219], [1.043, 3.143, 22.786], [6.616, 4.892, 24.607], [3.615, 7.543, 16.803], [4.411, 0.543, 14.688], [4.811, 5.941, 15.8], [2.509, 3.144, 24.18], [7.579, 5.068, 20.26], [2.514, 8.648, 20.426], [1.036, 6.646, 22.793], [5.012, 8.403, 20.956], [1.034, 10.147, 22.792], [8.801, 6.617, 20.507], [2.505, 10.147, 24.183], [9.05, 8.396, 24.549], [7.397, 3.03, 18.734], [6.268, 8.501, 18.666], [3.8, 1.396, 24.555], [3.765, 3.142, 22.598], [3.703, 2.993, 20.443], [6.285, 6.647, 22.795], [1.363, 4.893, 24.606], [10.421, 8.396, 23.079], [5.176, 4.893, 23.082], [10.046, 6.68, 18.852], [4.722, 6.991, 18.763], [10.161, 8.371, 20.97], [9.006, 10.146, 22.592], [2.002, 3.438, 19.488], [5.008, 1.415, 20.942], [6.61, 8.395, 24.609], [2.538, 1.123, 20.192], [5.364, 8.595, 16.762], [1.358, 1.399, 24.608], [7.658, 8.248, 20.29], [0.944, 8.177, 19.299], [1.886, 6.302, 19.878], [3.804, 4.895, 24.551], [9.05, 1.39, 24.552], [8.104, 9.959, 15.296], [0.6, 4.041, 11.333], [1.002, 0.532, 14.476], [3.711, 1.49, 16.72], [7.169, 7.691, 15.286], [1.328, 1.142, 17.355], [6.127, 1.243, 16.956], [9.904, 7.72, 14.834], [6.09, 4.87, 18.103], [7.695, 1.329, 20.588], [6.683, 1.32, 14.69], [4.883, 10.197, 18.85], [10.055, 5.213, 13.728], [1.868, 0.236, 10.6], [1.916, 8.506, 17.559], [2.794, 9.735, 13.608], [10.346, 9.9, 16.218], [7.949, 2.328, 10.957], [6.016, 5.67, 11.566], [0.831, 2.714, 13.323]]}, "structure_after_r2SCAN": {"cell_angstrom": [10.5, 10.5, 30.0], "elements": "Si O O Si Si Si Si O O Si Si O Si O O O O O O Si O O Si O O O O Si O Si O Si O O O O O O Si O O O Si O Si O Si Si O Si O Si Si O O Si O O O O O O O Si O Si O O O O O O O O O Hf Hf Hf O O O Hf O Hf O Hf O Hf Hf Hf O O O Hf O O Hf Hf O O Hf Hf O O O Hf O O Hf O O Hf O O O O O Hf Hf O O Hf O O Hf O O Hf Hf O O O O O O O O O O O Hf O O O O O O Ac Ac O O O Ac O Ac O O O O Ac Ac Ac O Ac", "tags": "00011000001101010111011001100101111101110100111110001101111001001010101012121222221222212211211211212121112211121121212211221222211121121121112211111111111111111111", "positions_angstrom": [[0.76, 0.581, 6.084], [4.452, 4.374, 8.25], [8.65, 3.185, 6.973], [5.155, 4.229, 11.835], [10.05, 4.825, 10.689], [4.683, 7.5, 6.784], [5.706, 1.906, 6.177], [0.191, 9.733, 6.791], [2.17, 0.05, 5.432], [8.631, 1.666, 6.384], [6.051, 6.926, 10.704], [4.477, 7.116, 10.437], [9.533, 9.768, 7.933], [0.776, 3.662, 16.669], [4.379, 6.017, 6.171], [10.389, 6.418, 10.594], [1.183, 1.844, 7.009], [5.728, 2.945, 15.518], [1.816, 5.255, 14.712], [8.606, 4.462, 13.233], [5.341, 3.475, 5.912], [5.833, 10.205, 9.459], [4.718, 4.05, 14.958], [3.704, 10.429, 7.687], [3.813, 7.754, 8.139], [2.987, 1.742, 12.372], [8.636, 4.699, 11.553], [9.352, 4.511, 7.577], [2.787, 3.875, 6.273], [0.583, 6.13, 14.137], [4.206, 8.718, 5.793], [2.06, 4.393, 16.068], [10.157, 10.055, 9.383], [8.634, 2.823, 13.312], [7.605, 5.332, 14.076], [7.018, 0.306, 11.84], [7.197, 1.58, 5.634], [6.39, 8.349, 11.426], [3.232, 4.335, 9.356], [10.16, 1.002, 11.628], [8.646, 0.603, 7.627], [3.84, 4.226, 10.829], [1.56, 3.396, 7.221], [2.054, 3.38, 8.766], [3.194, 7.176, 9.51], [6.074, 2.995, 11.5], [0.813, 7.48, 11.36], [3.27, 0.88, 11.104], [2.082, 7.918, 10.425], [7.62, 7.162, 7.932], [9.89, 1.242, 5.391], [4.726, 0.668, 8.717], [5.965, 9.893, 11.092], [4.382, 10.172, 11.47], [8.622, 8.436, 7.929], [0.336, 10.301, 10.845], [7.047, 6.805, 9.414], [3.901, 1.544, 9.771], [4.596, 4.271, 13.354], [9.582, 4.357, 9.173], [0.354, 4.46, 6.942], [0.111, 8.904, 11.655], [4.675, 0.869, 5.457], [4.265, 4.461, 6.626], [2.576, 5.297, 17.282], [3.661, 10.243, 6.062], [2.494, 5.773, 9.202], [8.454, 5.859, 7.348], [1.247, 6.923, 12.824], [5.608, 1.663, 7.794], [2.86, 7.938, 15.281], [6.298, 7.531, 7.045], [3.209, 3.359, 15.453], [6.725, 0.764, 24.502], [7.473, 6.37, 18.102], [5.287, 0.763, 22.976], [6.467, 0.681, 18.891], [10.542, 4.258, 22.972], [6.399, 9.512, 22.689], [9.17, 4.257, 24.44], [3.873, 6.018, 22.497], [10.537, 0.762, 22.973], [10.14, 2.522, 18.82], [5.285, 7.764, 22.982], [3.871, 9.516, 22.494], [7.872, 9.511, 24.074], [9.132, 2.502, 22.489], [3.763, 6.14, 20.431], [7.875, 6.01, 24.074], [7.876, 2.507, 24.072], [10.523, 9.443, 18.902], [4.638, 4.248, 20.658], [3.914, 7.768, 24.454], [0.814, 4.269, 18.753], [4.784, 2.132, 18.635], [9.125, 6.012, 22.49], [3.859, 9.516, 20.445], [8.948, 9.484, 20.317], [1.473, 7.763, 24.501], [10.247, 4.273, 20.738], [2.622, 6.012, 24.079], [8.763, 2.576, 20.319], [6.408, 2.511, 22.681], [10.296, 0.746, 20.841], [7.627, 9.451, 18.688], [0.975, 0.995, 19.15], [1.159, 2.51, 22.681], [6.731, 4.259, 24.502], [3.782, 7.043, 16.769], [4.859, -0.103, 14.498], [4.86, 5.44, 15.785], [2.624, 2.51, 24.075], [7.68, 4.397, 20.283], [2.582, 7.959, 20.567], [1.152, 6.012, 22.688], [5.132, 7.782, 20.817], [1.15, 9.513, 22.688], [8.858, 5.989, 20.323], [2.62, 9.514, 24.078], [9.166, 7.762, 24.445], [7.521, 2.398, 18.693], [6.303, 7.866, 18.888], [3.915, 0.763, 24.45], [3.88, 2.509, 22.493], [3.803, 2.356, 20.347], [6.4, 6.013, 22.691], [1.479, 4.26, 24.501], [10.536, 7.763, 22.974], [5.291, 4.26, 22.978], [10.194, 6.069, 18.705], [4.721, 6.359, 18.692], [10.264, 7.733, 20.882], [9.122, 9.513, 22.487], [2.132, 2.86, 19.361], [5.105, 0.762, 20.856], [6.726, 7.762, 24.504], [2.593, 0.555, 20.264], [5.591, 7.935, 16.82], [1.473, 0.766, 24.503], [7.766, 7.686, 20.442], [1.079, 7.536, 19.306], [1.98, 5.642, 19.794], [3.919, 4.261, 24.446], [9.165, 0.757, 24.447], [8.558, 9.435, 15.356], [0.594, 3.802, 11.265], [1.484, 0.227, 14.434], [3.957, 0.924, 16.498], [7.671, 7.226, 15.677], [1.682, 0.566, 17.382], [6.321, 0.646, 16.909], [10.298, 7.074, 15.132], [6.15, 4.242, 18.145], [7.825, 0.704, 20.526], [7.107, 0.776, 14.691], [4.946, 9.588, 18.804], [10.154, 4.901, 13.607], [1.931, 0.059, 10.662], [2.273, 8.032, 17.811], [3.083, 9.275, 13.471], [10.958, 9.318, 16.154], [8.12, 2.193, 10.849], [6.038, 5.608, 11.599], [0.935, 2.448, 13.355]]}, "run_times": ["melt and quench of 2 cells with the learned potential PET-MAD, 64 runs (164 atoms): 2,915 to 5,634 s each on 4 vCPUs (AMD EPYC, Intel Xeon).", "r²SCAN relaxation, 128 runs (164 atoms): 361 to 2,056 s each on 16 vCPUs (AMD EPYC, Intel Xeon).", "HSE06 single point, 4 runs (164 atoms): 862 to 1,192 s each on 16 vCPUs (AMD EPYC)."]}